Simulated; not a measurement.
{"formula": "Ta6Co16Si7", "space_group": "Fm-3m", "property": "surface energy and work function", "of": {"face": "(1 0 0)", "termination": "half a plane of Si, with Ta at 0.52 Å beneath it as cut"}, "method": {"name": "r²SCAN on a slab", "program": "dft", "known_error": "In our r²SCAN tests on four faces of Fe and Ni, work functions were 0.25 to 1.0 eV too low, and Fe's mean surface energy matched measurement; other magnets' are untested."}, "notes": ["The slab was started in the crystal's magnetic order, and no other was tried at the face.", "The surface stress is rough: in our test on one face of a metal, it went from 0.8 to 1.9 N/m with the mesh and the thickness.", "The moments are sizes, for each element's outermost atoms, however deep those lie. Each is within a sphere whose radius is about 0.4 of its atom's shortest bond, so a change in that bond at the face changes the value by that alone.", "The cut leaves half of one plane on each side, and a face that ends in a whole plane can have very different values.", "The cut breaks 25.9 Co–Co (2.49 to 2.50 Å), 25.9 Co–Si (2.27 to 2.45 Å), 12.9 Ta–Co (2.72 Å) and 12.9 Ta–Si (2.83 Å) bonds per nm², for the two new faces together.", "The slab is bare and stoichiometric. A learned potential (PET-OMat) chose its cut and starting positions, from which r²SCAN relaxed it. A reconstruction may have been missed, and no other thickness was tried.", "The values leave out spin–orbit coupling.", "The remaining notes are on the crystal's structure and ground state.", "r²SCAN can give a metal moments that are too large, or that the real one lacks, and can choose the wrong order."], "caution": "The crystal's structure or ground state is in some doubt; see the notes after the results.", "values": {"surface_energy_J_per_m2": 2.98, "work_function_eV": 4.67, "tensile_surface_stress_averaged_over_directions_N_per_m": 2.2, "outer_atoms_move_out_from_slab_middle_A": {"Si": -0.19}, "moment_within_spheres_of_topmost_atoms_μB": {"Co": {"least": 0.99, "greatest": 1.4}}, "their_moment_within_spheres_in_the_crystal_μB": {"Co": 1.11}}, "structure": {"cell": {"a": 11.122}, "sites": [["Ta", "24e", 0.2968, 0, 0], ["Co", "32f", 0.1183, 0.1183, 0.1183], ["Co", "32f", 0.3295, 0.3295, 0.3295], ["Si", "4a", 0, 0, 0], ["Si", "24d", 0, 0.25, 0.25]], "relaxed_in": "r²SCAN", "starting_structure": "a calculated one from the Materials Project", "slab": {"atoms": 58, "thickness_A": 11.1, "surface_cell": {"a": 7.86, "b": 7.86, "gamma": 90.0}}}, "ground_state": {"method": "r²SCAN", "program": "dft", "energy_above_hull_meV_per_atom": 0, "magnetic_order": "antiferromagnetic", "kind_of_order_is_decided_in_this_method": false}, "notes_on_the_results": {"notes": ["Another cut of this face gives 3.03 J/m², as the mean of its two sides.", "The remaining notes are on the crystal's structure and ground state.", "The magnetic order is undecided, since the lowest states are too close to rank with confidence."]}, "run_times": {"this_property": ["The learned potential PET-OMat, first guess at the structure, which DFT may not use (29 atoms): 8 s on 4 vCPUs (AMD EPYC).", "The learned potential PET-OMat, screening and relaxations of candidate slabs, 3 runs (at most 96 atoms): from 52 s (1 face) to 75 s (3 faces) on 16 vCPUs (AMD EPYC), summing to 3.0 min.", "r²SCAN relaxation in a fixed cell (87 atoms, 20 k-points, spin-polarised, cell with vacuum, 6 steps): 26 s on one H100 GPU.", "r²SCAN relaxation in a fixed cell, 4 runs (58 atoms, 25 k-points, spin-polarised, cell with vacuum): from 4.8 min (7 steps) to 6.8 min (6 steps) on 16 vCPUs (Intel Xeon), summing to 23 min.", "r²SCAN single point (87 atoms, 35 k-points, spin-polarised, cell with vacuum): 14 s on one H100 GPU.", "r²SCAN single point, 6 runs (spin-polarised): from 2.5 min (58 atoms, 49 k-points, cell with vacuum) to 6.8 min (29 atoms, 588 k-points) on 16 vCPUs, summing to 27 min.", "r²SCAN single point (58 atoms, 49 k-points, spin-polarised, cell with vacuum): 7.6 min on 4 vCPUs (Intel Xeon 6975P-C).", "Together these used 15 vCPU-hours and 40 s of an H100.", "These runs were for 5 cuts of its faces together."]}}